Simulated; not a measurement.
{"formula": "NiFeCrO4", "space_group": "P4_122", "property": "electric field gradients and quadrupole couplings", "method": {"name": "r²SCAN+U (U = 2.4 eV on Ni, 2.5 eV on Fe and 1 eV on Cr)", "program": "our DFT code", "known_error": "In our tests on 74 crystals, none a known magnet or with a U, 83 quadrupole couplings lay typically 10% from the measured ones, but small ones can be far off, and in four salts with nearly degenerate d orbitals Fe's Mössbauer splittings were mostly 1.6 to 3 times too large."}, "notes": ["The gradients are for atoms at rest. Vzz is the tensor's principal value of largest size. A coupling is the size of eQVzz/h, for the isotope's tabulated quadrupole moment Q (Stone, IAEA, INDC(NDS)-0833, 2021). A site's number counts its element's sites in the structure's order.", "The gradient at Ni is less sure than the known error says. In our repeats of gradients over 0.3 × 10²¹ V/m² that passed our other checks, our DFT code's and VASP's sizes differed by over a quarter at 17 of 48 sites of Ni and 12 of 44 of Ir, against 4% of all others.", "The gradients are those of the magnetic state, whose order, uneven filling of the orbitals or slight distortion can give a site a gradient or an asymmetry that the structure's symmetry forbids. Where it makes a site's atoms differ, the largest is given. An NQR line leaves out the hyperfine field of that order, which would split it.", "The remaining notes are on the crystal's structure and ground state.", "In our tests on oxides, the gap in r²SCAN with a U missed measured ones by 0.5 eV on average, and was about as often too wide as too narrow.", "r²SCAN+U can choose the wrong magnetic order, or give one to a crystal that really has none."], "caution": "Some of these results are doubtful; see the notes after them.", "values": {"sites": {"Ni": {"Vzz_1e21_V_per_m2": 0.68, "asymmetry": 0.37, "isotope": "61Ni", "quadrupole_coupling_size_MHz": 2.66, "highest_NQR_line_MHz": 1.36}, "Fe": {"Vzz_1e21_V_per_m2": -2.29, "asymmetry": 0.91}, "Cr": {"Vzz_1e21_V_per_m2": -0.71, "asymmetry": 0.54, "isotope": "53Cr", "quadrupole_coupling_size_MHz": 2.58, "highest_NQR_line_MHz": 1.35}, "O1": {"Vzz_1e21_V_per_m2": 2.72, "asymmetry": 0.32, "Vzz_axis": "towards a neighbouring Fe", "isotope": "17O", "quadrupole_coupling_size_MHz": 1.68, "highest_NQR_line_MHz": 0.495}, "O2": {"Vzz_1e21_V_per_m2": 2.66, "asymmetry": 0.33, "Vzz_axis": "towards a neighbouring Fe", "isotope": "17O", "quadrupole_coupling_size_MHz": 1.64, "highest_NQR_line_MHz": 0.483}}}, "structure": {"cell": {"a": 5.879, "c": 8.306}, "sites": [["Ni", "4a", 0, 0.2473, 0], ["Fe", "4c", 0.2515, 0.2515, 0.375], ["Cr", "4b", 0.5, 0.2465, 0], ["O", "8d", 0.0146, 0.2582, 0.7522], ["O", "8d", 0.2585, 0.4859, 0.9886]], "relaxed_in": "r²SCAN+U (U = 2.4 eV on Ni, 2.5 eV on Fe and 1 eV on Cr)", "starting_structure": "a calculated one from the Open Quantum Materials Database"}, "ground_state": {"method": "r²SCAN+U", "program": "our DFT code", "energy_above_hull_meV_per_atom": 0, "magnetic_order": "ferrimagnetic"}, "notes_on_the_results": {"notes": ["By Löwdin's projections, O1's p orbital along the axis of Vzz holds 1.69 electrons, and the two across it 1.75 each on average; O2's p orbital along the axis of Vzz holds 1.68 electrons, and the two across it 1.73 each on average. These counts move charge from anions to cations, so they compare only between sites with like neighbours, and to about 0.03 electron. In our tests an imbalance of under 0.2 electron followed the gradient poorly.", "Where the asymmetry is near 1, Vzz's sign and axis say little."]}, "run_times": {"this_property": ["Our DFT code, r²SCAN+U single point with electric field gradients (28 atoms, 150 k-points, spin-polarised): 60 s on 16 vCPUs (AMD EPYC).", "Our DFT code, r²SCAN+U single point (28 atoms, 150 k-points, spin-polarised): 74 s on 16 vCPUs (AMD EPYC).", "Together these used 36 vCPU-minutes."]}}